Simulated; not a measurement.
{"formula": "Mg4Au5Zn", "space_group": "P4/mmm", "property": "optical response and colour of a metal", "method": {"name": "r²SCAN", "program": "dft", "known_error": "In our tests on 21 metals, its reflectance near 633 nm missed the measured one by 4 percentage points in the median, but by 19 to 28 in copper, TiN and AuAl₂, and in an earlier test by 38 in VN."}, "notes": ["The spectrum is that of independent particles, without local fields or spin–orbit coupling. The free electrons' damping isn't calculated, but taken as 0.1 eV. The transitions between bands are smeared by 0.1 eV, and their lifetimes, which would smooth peaks and dips, are left out.", "A reflectance is a flat surface's at normal incidence, and the colour is that of its mirror reflection in daylight. They and ε are means over polarisations. The film is free-standing and has that mean ε, and the sunlight is AM1.5G. The sphere is far smaller than the wavelength, and a value for a range is a mean over photon energy.", "r²SCAN puts the filled d bands of Au too high, so any transitions from them begin too low, in a true metal by some tenths of an eV.", "The lowest plasmon is taken as the first energy at which ε₁ rises through zero with an ε₂ under 2, or under 5 if that zero is sharp."], "structure": {"cell": {"a": 3.261, "c": 16.076}, "sites": [["Mg", "2g", 0, 0, 0.1021], ["Mg", "2g", 0, 0, 0.3062], ["Au", "1c", 0.5, 0.5, 0], ["Au", "2h", 0.5, 0.5, 0.2041], ["Au", "2h", 0.5, 0.5, 0.4071], ["Zn", "1b", 0, 0, 0.5]], "relaxed_in": "r²SCAN", "starting_structure": "a calculated one from the Alexandria database"}, "values": {"unscreened_plasma_energy_of_free_electrons_eV": 8.33, "least_unscreened_plasma_energy_over_polarisations_eV": 7.84, "polarisation_of_plasmon_and_onset": "none, as they are those of the mean ε", "lowest_plasmon_eV": null, "interband_onset_eV": null, "reflectance_percent": {"450 nm": 86, "550 nm": 86, "633 nm": 83, "650 nm": 84}, "permittivity_at_633_nm": {"ε1": -28, "ε2": 17}, "interband_ε2": {"0.5 eV": 46, "0.75 eV": 22, "1 eV": 19, "1.25 eV": 25, "1.5 eV": 33, "2 eV": 15, "3 eV": 3.1, "5 eV": 2.6}, "plasmonic_quality_−ε1/ε2_at_633_nm": 1.7, "colour_CIELAB": {"L*": 94, "a*": -1, "b*": -1, "C*": 1}, "sunlight_absorbed_by_an_opaque_piece_percent": 15, "daylight_through_a_10_nm_film_percent": 21, "width_of_hyperbolic_range_eV": 0.0, "absorption_of_a_small_sphere_in_water_um2_per_um3": {"400 to 700 nm": 7.8, "700 to 1350 nm": 2.3}, "mean_interband_ε2_from_800_to_2500_nm": 26}, "ground_state": {"method": "r²SCAN", "program": "dft", "energy_above_hull_meV_per_atom": 2, "magnetic_order": "none"}, "notes_on_the_results": {"notes": ["The free electrons' plasma energy is 8.33 eV (8.6 across c and 7.8 along c). The mean ε₁ first rises through zero at 7.55 eV, but with an ε₂ of 2.2 that is too damped to count as a plasmon. With such a loss a zero counts only if its width is under a fifth of its energy, and this one's width is 5.57 eV. The mean ε has no plasmon up to 21 eV.", "Up to 8 eV, the mean ε₂ of the transitions between bands has local peaks of 34 at 1.5 eV and 3.7 at 5.6 eV. It is already over 1 at 0.3 eV, the lowest energy that is looked at, so no onset is given.", "Between 0.5 and 5 eV, a small sphere of it in water absorbs with its most prominent peak at 4.12 eV, where its cross-section for each volume is 218 μm² per μm³ and ε is −3.5 + 2.0i for the polarisation that absorbs most. The sphere's plasmon needs ε₁ near −3.5 and a small ε₂.", "From 7.46 eV to 7.59 eV, ε₁ is negative for one polarisation and positive for another. But to count as hyperbolic it has to be larger in size than ε₂ in both, and no such range is 0.05 eV wide. Within that stretch it comes nearest at 7.52 eV, where ε is −0.06 + 2.2i across c and 0.05 + 2.2i along c."]}, "run_times": {"this_property": ["r²SCAN single point with independent-particle optics (10 atoms, 507 k-points, 127 bands, k·p interpolation between the k-points): 1.8 min on 4 vCPUs (AMD EPYC)."]}}